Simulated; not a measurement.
{"material": "ScNi on Ge(001)", "family": "metallic compounds on silicon and germanium", "design": {"semiconductor": "Ge", "face": "(001)", "contact": "ScNi"}, "name": "ScNi on Ge(001)", "semiconductor": "Ge", "semiconductor_face": "(001)", "contact": "ScNi", "contact_structure": "relaxed from COD 1523178", "contact_space_group": "Pm-3m", "spin": "none, so any magnetic order is left out", "terminating_element": null, "segregated_element": null, "method": "Periodic cells of alternating semiconductor and contact, each with two interfaces and its own orientation of the contact, which takes the strain. The learned potential PET-MAD chose each cell's endings and arrangement. Our DFT code then relaxed all but the semiconductor's middle in r²SCAN (PAW, 480 eV). A barrier joins r²SCAN's Fermi level to the bulk's HSE06 band edges through the electrostatic potential in that middle, with spin–orbit coupling in the valence edge. It and the interface energy are means of the cell's two interfaces. The interface energy is against the bulk semiconductor and the strained contact, whose strain energy is the learned potential's, at the chemical potentials given, which are in the middle of any range that is left free, and against the pure element for any added atoms. That with no reservoir has each cell at the potentials that favour it least, of those that the two crystals allow. A relaxation has settled once its forces are under 0.12 eV/Å and the next step promises under 0.03 eV, or once they are under 0.35 eV/Å and two steps have gained under 0.03 eV.", "check_against_measurements": {"summary": "This method failed its comparison with measurements on such contacts. Against published barriers of 12 compound contacts on Si and Ge, half of them sputtered nitrides and most with one reading, it was 0.30 eV off (root mean square). The difference between two contacts was 0.36 eV off, which is worse than the 0.26 eV of predicting none, and had the right sign in only 7 of 18 pairs that differ by 0.2 eV or more. Three of the nitrides, including the worst miss, had an amorphous layer at the interface, which the calculation lacks, but it fails without them too. SiGe and interface energies are unchecked. So these values are this method's, and aren't known to be a real contact's.", "properties": {}}, "known_limit": "In the comparison with measurements, six of the seven contacts on Ge whose electron barriers were calculated under 0.35 eV measure 0.49 to 0.60 eV. So a low calculated electron barrier on Ge, or a high one for holes, is probably not a real contact's.", "notes": ["every interface is clean and at 0 K; the search lets the outer 3 to 4 Å of each crystal mix, which for a reactive metal can take up most or all of the contact, as that may be only 11 Å thick", "the search is short and can miss the lowest arrangement, and the barriers have no image lowering or band bending", "the k-mesh is shifted to leave out the zone's centre, so states at a band's very edge aren't sampled; a negative barrier means that the Fermi level lies in the band, and its size is rough", "VASP supplied the band edges' small steps from the k-mesh to the true extrema, and the spin–orbit shift"], "caution": "Some of these results are doubtful; see the notes after them.", "electron_barrier_eV": 0.26, "hole_barrier_eV": 0.39, "hse06_band_gap_eV": 0.65, "interface_energy_J_per_m2": -0.68, "interface_energy_with_no_reservoir_J_per_m2": -0.44, "values_are": "means over the cells", "cells_without_a_result": 0, "barrier_standard_error_eV": 0.13, "barrier_standard_error_is": "from the difference between a cell's two interfaces", "chemical_potentials_against_the_elements_eV": {"Ge": 0.0, "Sc": -0.49, "Ni": -0.49}, "cells": [{"contact_face": "(100)", "contact_strains_percent": [0.8, 0.8], "area_angstrom2": 80.5, "formula": "Ge81Ni32Sc39", "electron_barrier_eV": 0.16, "hole_barrier_eV": 0.49, "interface_energy_J_per_m2": -0.72, "rough_electron_barriers_at_the_semiconductors_upper_and_lower_faces_from_the_field_in_its_middle_eV": [-0.06, 0.39], "depth_of_the_deepest_atom_whose_bonding_differs_from_the_bulks_angstrom": 4.3, "k_mesh": [4, 4, 1], "largest_force_eV_per_angstrom": 0.105, "relaxation_settled": true, "thickest_mixed_layer_angstrom": 3.3, "contact_atoms": 71, "contact_atoms_over_3.6_angstrom_from_the_semiconductors": 27, "structure_from_the_learned_potential": {"lattice_angstrom": [[4.013, 8.027, 0.0], [-8.027, 4.013, 0.0], [3.396, -1.623, 36.536]], "species": ["Sc", "Sc", "Sc", "Sc", "Sc", "Sc", "Sc", "Sc", "Ni", "Ni", "Ni", "Ni", "Ni", "Ni", "Ni", "Ge", "Ni", "Ge", "Ge", "Sc", "Sc", "Sc", "Sc", "Sc", "Ge", "Ge", "Ge", "Sc", "Sc", "Ge", "Ge", "Ge", "Ge", "Ge", "Ge", "Ge", "Ge", "Ge", "Ge", "Ge", "Ge", "Ge", "Ge", "Ge", "Ge", "Ge", "Ge", "Ge", "Ge", "Ge", "Ge", "Ge", "Ge", "Ge", "Ge", "Ge", "Ge", "Ge", "Ge", "Ge", "Ge", "Ge", "Ge", "Ge", "Ge", "Ge", "Ge", "Ge", "Ge", "Ge", "Ge", "Ge", "Ge", "Ge", "Ge", "Ge", "Ge", "Ge", "Ge", "Ge", "Ge", "Ge", "Ge", "Ge", "Ge", "Ge", "Ge", "Ge", "Ge", "Ge", "Ge", "Ge", "Ge", "Ge", "Ge", "Ge", "Ge", "Sc", "Ge", "Ge", "Sc", "Sc", "Sc", "Sc", "Ni", "Ni", "Ni", "Ni", "Ni", "Sc", "Sc", "Sc", "Ge", "Ge", "Ge", "Ge", "Ge", "Sc", "Ni", "Ni", "Ni", "Sc", "Sc", "Sc", "Sc", "Sc", "Sc", "Sc", "Ni", "Ni", "Ni", "Ni", "Ni", "Ni", "Ni", "Ni", "Sc", "Sc", "Sc", "Sc", "Sc", "Sc", "Sc", "Sc", "Ni", "Ni", "Ni", "Ni", "Ni", "Ni", "Ni", "Ni"], "cartesian_positions_angstrom": [[-0.497, 10.185, -14.952], [-5.495, 5.2, -14.654], [-2.548, 6.303, -14.696], [0.617, 7.284, -14.581], [1.523, 4.415, -14.584], [-3.432, 9.418, -14.518], [3.458, 8.333, -14.191], [-1.393, 3.456, -14.103], [-4.589, 7.464, -13.319], [-1.375, 8.008, -13.173], [-3.867, 3.986, -13.216], [1.176, 9.576, -13.122], [1.044, 2.219, -13.064], [-0.292, 5.755, -12.832], [2.526, 6.028, -12.669], [-1.071, 10.112, -12.299], [-2.64, 5.923, -12.184], [-0.826, 1.754, -11.729], [-4.925, 5.764, -11.777], [-6.908, 3.848, -11.289], [1.186, 4.174, -11.394], [0.902, 7.779, -11.318], [-3.163, 8.418, -11.319], [-2.823, 3.446, -10.978], [-1.145, 5.93, -10.435], [2.915, 6.121, -10.217], [-1.001, 10.069, -9.766], [-0.043, 2.095, -9.056], [-4.016, 5.993, -9.146], [-5.924, 8.073, -8.76], [2.114, 8.093, -8.732], [-6.018, 4.076, -8.614], [-1.835, 7.914, -8.757], [-1.909, 4.094, -8.546], [-3.937, 8.051, -7.191], [4.032, 7.967, -7.107], [0.115, 7.959, -7.216], [0.13, 4.121, -7.08], [-3.996, 4.039, -7.055], [0.003, 9.972, -5.729], [-4.021, 6.068, -5.664], [-4.015, 9.997, -5.686], [0.01, 2.014, -5.694], [0.013, 6.078, -5.655], [2.007, 6.02, -4.257], [-2.007, 2.007, -4.257], [-2.007, 6.02, -4.257], [-2.007, 10.033, -4.257], [-6.02, 6.02, -4.257], [2.007, 8.027, -2.838], [-2.007, 4.013, -2.838], [-2.007, 8.027, -2.838], [-6.02, 4.013, -2.838], [-6.02, 8.027, -2.838], [-4.013, 8.027, -1.419], [0.0, 0.0, -1.419], [0.0, 4.013, -1.419], [0.0, 8.027, -1.419], [-4.013, 4.013, -1.419], [-4.013, 10.033, 0.0], [0.0, 2.007, 0.0], [0.0, 6.02, 0.0], [0.0, 10.033, 0.0], [-4.013, 6.02, 0.0], [-2.007, 6.02, 1.419], [-2.007, 10.033, 1.419], [-6.02, 6.02, 1.419], [2.007, 6.02, 1.419], [-2.007, 2.007, 1.419], [-2.007, 8.027, 2.838], [-6.02, 4.013, 2.838], [-6.02, 8.027, 2.838], [2.007, 8.027, 2.838], [-2.007, 4.013, 2.838], [0.0, 4.013, 4.257], [0.0, 8.027, 4.257], [-4.013, 4.013, 4.257], [-4.013, 8.027, 4.257], [0.0, 0.0, 4.257], [0.004, 6.014, 5.688], [0.0, 10.036, 5.686], [-4.015, 6.03, 5.682], [-4.011, 10.029, 5.696], [-0.019, 2.003, 5.697], [-6.024, 6.056, 7.1], [-1.997, 10.001, 7.117], [2.006, 6.033, 7.123], [-2.009, 5.994, 7.108], [-2.028, 2.01, 7.142], [-5.996, 4.032, 8.489], [1.912, 4.032, 8.576], [-1.931, 7.968, 8.569], [1.883, 8.028, 8.584], [-1.982, 4.025, 8.592], [0.002, 0.105, 10.009], [-3.989, 7.949, 10.024], [-4.117, 3.885, 10.222], [-2.26, 10.047, 10.459], [-0.042, 7.944, 10.483], [0.092, 4.118, 10.574], [-5.986, 6.103, 10.622], [2.244, 6.021, 10.586], [-1.847, 2.122, 10.561], [-2.178, 5.884, 10.641], [-0.125, 9.918, 11.756], [0.021, 6.107, 12.052], [1.554, 8.097, 12.254], [1.356, 4.104, 12.594], [-1.164, 3.969, 12.634], [0.046, 0.139, 12.714], [-3.886, 8.047, 12.762], [-4.108, 4.199, 12.974], [-5.936, 6.086, 13.424], [-2.085, 10.181, 13.275], [2.151, 6.18, 13.473], [-2.236, 2.075, 13.413], [-1.974, 5.966, 13.478], [-0.377, 8.133, 13.883], [0.007, 2.602, 14.425], [-6.595, 4.112, 14.692], [-5.472, 7.984, 14.759], [0.502, 5.239, 15.518], [-3.969, 9.916, 15.617], [-2.175, 3.807, 15.603], [-1.327, 0.651, 15.649], [-3.134, 6.833, 15.792], [-4.985, 2.574, 15.934], [-6.212, 6.01, 16.247], [-5.005, 8.047, 17.319], [-4.12, 4.689, 17.362], [-1.352, 5.616, 17.38], [-0.422, 2.874, 17.143], [-6.926, 3.722, 17.317], [-2.224, 8.804, 17.396], [-3.002, 1.866, 17.434], [2.109, 6.647, 17.378], [-6.04, 5.671, 19.195], [-5.072, 2.704, 19.054], [-2.155, 3.787, 18.92], [-1.003, 0.784, 18.661], [-4.043, 9.876, 18.936], [-3.172, 6.8, 18.886], [-0.069, 7.691, 18.492], [0.872, 4.635, 18.697], [-5.168, 7.829, 20.366], [-4.165, 4.673, 20.701], [-1.094, 5.856, 20.401], [-0.077, 2.643, 20.44], [-6.883, 3.773, 20.688], [-1.951, 8.704, 20.419], [-3.111, 1.568, 20.245], [1.765, 6.638, 20.244]]}, "structure_relaxed_in_r2scan": {"lattice_angstrom": [[4.013, 8.027, 0.0], [-8.027, 4.013, 0.0], [3.366, -1.62, 36.554]], "species": ["Sc", "Sc", "Sc", "Sc", "Sc", "Sc", "Sc", "Sc", "Ni", "Ni", "Ni", "Ni", "Ni", "Ni", "Ni", "Ge", "Ni", "Ge", "Ge", "Sc", "Sc", "Sc", "Sc", "Sc", "Ge", "Ge", "Ge", "Sc", "Sc", "Ge", "Ge", "Ge", "Ge", "Ge", "Ge", "Ge", "Ge", "Ge", "Ge", "Ge", "Ge", "Ge", "Ge", "Ge", "Ge", "Ge", "Ge", "Ge", "Ge", "Ge", "Ge", "Ge", "Ge", "Ge", "Ge", "Ge", "Ge", "Ge", "Ge", "Ge", "Ge", "Ge", "Ge", "Ge", "Ge", "Ge", "Ge", "Ge", "Ge", "Ge", "Ge", "Ge", "Ge", "Ge", "Ge", "Ge", "Ge", "Ge", "Ge", "Ge", "Ge", "Ge", "Ge", "Ge", "Ge", "Ge", "Ge", "Ge", "Ge", "Ge", "Ge", "Ge", "Ge", "Ge", "Ge", "Ge", "Ge", "Sc", "Ge", "Ge", "Sc", "Sc", "Sc", "Sc", "Ni", "Ni", "Ni", "Ni", "Ni", "Sc", "Sc", "Sc", "Ge", "Ge", "Ge", "Ge", "Ge", "Sc", "Ni", "Ni", "Ni", "Sc", "Sc", "Sc", "Sc", "Sc", "Sc", "Sc", "Ni", "Ni", "Ni", "Ni", "Ni", "Ni", "Ni", "Ni", "Sc", "Sc", "Sc", "Sc", "Sc", "Sc", "Sc", "Sc", "Ni", "Ni", "Ni", "Ni", "Ni", "Ni", "Ni", "Ni"], "cartesian_positions_angstrom": [[-0.444, 10.233, -14.963], [-5.451, 5.219, -14.619], [-2.49, 6.309, -14.71], [0.629, 7.284, -14.555], [1.556, 4.427, -14.559], [-3.407, 9.395, -14.527], [3.476, 8.339, -14.187], [-1.374, 3.457, -14.096], [-4.557, 7.422, -13.369], [-1.319, 8.053, -13.213], [-3.863, 4.005, -13.171], [1.184, 9.591, -13.137], [1.049, 2.236, -13.077], [-0.242, 5.768, -12.771], [2.542, 6.05, -12.63], [-1.051, 10.137, -12.311], [-2.6, 5.914, -12.229], [-0.806, 1.739, -11.714], [-4.898, 5.794, -11.712], [-6.883, 3.84, -11.308], [1.268, 4.111, -11.401], [0.962, 7.817, -11.343], [-3.141, 8.391, -11.368], [-2.787, 3.47, -10.962], [-1.156, 5.939, -10.455], [2.923, 6.093, -10.168], [-1.0, 10.053, -9.787], [-0.074, 2.071, -9.042], [-4.022, 6.057, -9.102], [-6.021, 8.113, -8.707], [2.07, 8.066, -8.711], [-6.039, 4.043, -8.613], [-1.821, 7.905, -8.798], [-1.934, 4.125, -8.511], [-3.989, 8.049, -7.165], [4.015, 7.962, -7.096], [0.086, 7.957, -7.204], [0.073, 4.13, -7.043], [-4.024, 4.018, -7.059], [0.002, 9.967, -5.722], [-4.031, 6.05, -5.661], [-4.015, 10.0, -5.666], [0.002, 2.014, -5.688], [0.001, 6.086, -5.629], [2.007, 6.02, -4.257], [-2.007, 2.007, -4.257], [-2.007, 6.02, -4.257], [-2.007, 10.033, -4.257], [-6.02, 6.02, -4.257], [2.007, 8.027, -2.838], [-2.007, 4.013, -2.838], [-2.007, 8.027, -2.838], [-6.02, 4.013, -2.838], [-6.02, 8.027, -2.838], [-4.013, 8.027, -1.419], [0.0, 0.0, -1.419], [0.0, 4.013, -1.419], [0.0, 8.027, -1.419], [-4.013, 4.013, -1.419], [-4.013, 10.033, 0.0], [0.0, 2.007, 0.0], [0.0, 6.02, 0.0], [0.0, 10.033, 0.0], [-4.013, 6.02, 0.0], [-2.007, 6.02, 1.419], [-2.007, 10.033, 1.419], [-6.02, 6.02, 1.419], [2.007, 6.02, 1.419], [-2.007, 2.007, 1.419], [-2.007, 8.027, 2.838], [-6.02, 4.013, 2.838], [-6.02, 8.027, 2.838], [2.007, 8.027, 2.838], [-2.007, 4.013, 2.838], [0.0, 4.013, 4.257], [0.0, 8.027, 4.257], [-4.013, 4.013, 4.257], [-4.013, 8.027, 4.257], [0.0, 0.0, 4.257], [-0.006, 6.012, 5.682], [-0.002, 10.034, 5.672], [-4.028, 6.034, 5.666], [-4.008, 10.027, 5.679], [-0.022, 2.0, 5.7], [-6.022, 6.061, 7.1], [-1.991, 10.003, 7.089], [2.009, 6.031, 7.092], [-2.034, 6.002, 7.079], [-2.044, 2.005, 7.12], [-5.994, 4.017, 8.489], [1.908, 4.051, 8.584], [-1.93, 7.97, 8.558], [1.874, 8.017, 8.569], [-2.023, 4.03, 8.55], [-0.022, 0.104, 10.047], [-3.994, 7.961, 10.037], [-4.112, 3.891, 10.224], [-2.264, 10.065, 10.452], [-0.031, 7.964, 10.472], [0.128, 4.054, 10.708], [-5.984, 6.085, 10.59], [2.24, 6.023, 10.608], [-1.828, 2.144, 10.519], [-2.18, 5.869, 10.636], [-0.108, 9.954, 11.712], [-0.0, 6.14, 12.0], [1.598, 8.122, 12.19], [1.412, 4.178, 12.633], [-1.2, 3.991, 12.657], [0.077, 0.17, 12.729], [-3.932, 8.04, 12.805], [-4.137, 4.219, 12.982], [-5.968, 6.097, 13.369], [-2.098, 10.171, 13.243], [2.13, 6.275, 13.521], [-2.256, 2.081, 13.4], [-2.004, 5.996, 13.467], [-0.364, 8.143, 13.784], [-0.001, 2.64, 14.466], [-6.578, 4.065, 14.707], [-5.46, 7.952, 14.832], [0.476, 5.257, 15.461], [-3.97, 9.904, 15.629], [-2.175, 3.794, 15.616], [-1.321, 0.652, 15.612], [-3.082, 6.844, 15.797], [-4.966, 2.512, 15.906], [-6.209, 5.981, 16.211], [-4.967, 7.994, 17.32], [-4.125, 4.664, 17.346], [-1.33, 5.594, 17.407], [-0.382, 2.878, 17.155], [-6.897, 3.69, 17.312], [-2.203, 8.803, 17.446], [-3.003, 1.859, 17.432], [2.164, 6.664, 17.354], [-6.03, 5.68, 19.172], [-5.07, 2.732, 19.037], [-2.145, 3.753, 18.904], [-0.986, 0.757, 18.639], [-4.048, 9.842, 18.934], [-3.148, 6.753, 18.895], [-0.047, 7.688, 18.491], [0.905, 4.672, 18.658], [-5.151, 7.802, 20.322], [-4.143, 4.699, 20.684], [-1.086, 5.81, 20.403], [-0.088, 2.708, 20.324], [-6.891, 3.766, 20.682], [-1.953, 8.712, 20.379], [-3.124, 1.57, 20.25], [1.783, 6.652, 20.282]]}}, {"contact_face": "(110)", "contact_strains_percent": [0.8, -4.9], "area_angstrom2": 80.5, "formula": "Ge78Ni35Sc38", "electron_barrier_eV": 0.36, "hole_barrier_eV": 0.3, "interface_energy_J_per_m2": -0.65, "rough_electron_barriers_at_the_semiconductors_upper_and_lower_faces_from_the_field_in_its_middle_eV": [0.5, 0.21], "depth_of_the_deepest_atom_whose_bonding_differs_from_the_bulks_angstrom": 4.4, "k_mesh": [4, 4, 1], "largest_force_eV_per_angstrom": 0.093, "relaxation_settled": true, "thickest_mixed_layer_angstrom": 4.2, "contact_atoms": 73, "contact_atoms_over_3.6_angstrom_from_the_semiconductors": 26, "structure_from_the_learned_potential": {"lattice_angstrom": [[4.013, 8.027, 0.0], [-8.027, 4.013, 0.0], [4.551, 0.472, 35.46]], "species": ["Ni", "Ni", "Ni", "Ni", "Sc", "Sc", "Sc", "Ni", "Sc", "Ni", "Sc", "Sc", "Ge", "Ge", "Ge", "Sc", "Ge", "Ni", "Ge", "Ge", "Sc", "Ni", "Ni", "Ni", "Ni", "Sc", "Sc", "Sc", "Ge", "Ge", "Sc", "Ge", "Ge", "Ge", "Ge", "Ge", "Ge", "Ge", "Ge", "Ge", "Ge", "Ge", "Ge", "Ge", "Ge", "Ge", "Ge", "Ge", "Ge", "Ge", "Ge", "Ge", "Ge", "Ge", "Ge", "Ge", "Ge", "Ge", "Ge", "Ge", "Ge", "Ge", "Ge", "Ge", "Ge", "Ge", "Ge", "Ge", "Ge", "Ge", "Ge", "Ge", "Ge", "Ge", "Ge", "Ge", "Ge", "Ge", "Ge", "Ge", "Ge", "Ge", "Ge", "Ge", "Ge", "Ge", "Ge", "Ge", "Ge", "Ge", "Ge", "Ge", "Ge", "Ge", "Sc", "Ge", "Ge", "Sc", "Sc", "Sc", "Ge", "Ge", "Ni", "Ni", "Sc", "Sc", "Sc", "Ge", "Sc", "Ni", "Ge", "Ni", "Ge", "Ni", "Ni", "Ni", "Sc", "Ni", "Sc", "Ni", "Ni", "Ni", "Ni", "Sc", "Sc", "Sc", "Sc", "Ni", "Ni", "Ni", "Ni", "Ni", "Ni", "Sc", "Sc", "Sc", "Sc", "Sc", "Sc", "Ni", "Ni", "Ni", "Ni", "Ni", "Ni", "Sc", "Sc", "Sc", "Sc", "Sc", "Sc"], "cartesian_positions_angstrom": [[-4.064, 3.979, -14.791], [1.102, 6.763, -14.653], [-6.63, 5.419, -14.709], [-1.263, 6.976, -14.704], [1.222, 4.193, -14.359], [-1.813, 4.627, -14.023], [0.424, 9.422, -14.262], [-4.407, 9.422, -14.074], [-2.123, 11.046, -13.975], [-0.876, 2.366, -14.081], [-4.223, 6.542, -14.152], [3.152, 7.952, -13.527], [-2.269, 8.328, -13.103], [-6.494, 5.999, -12.441], [-4.121, 4.179, -12.338], [0.15, 6.902, -12.246], [-0.128, 3.947, -11.952], [-2.634, 6.159, -12.059], [-2.264, 1.595, -11.857], [-3.562, 10.296, -11.712], [-5.41, 8.433, -11.544], [-6.372, 4.13, -11.079], [2.642, 7.65, -10.76], [-2.221, 3.879, -10.903], [-2.695, 8.209, -10.74], [-0.81, 10.066, -10.558], [-4.325, 5.739, -9.981], [-0.058, 1.941, -9.966], [-1.462, 6.082, -9.947], [1.174, 6.094, -9.776], [-3.989, 10.059, -9.02], [-6.055, 3.966, -8.693], [-6.04, 7.842, -8.765], [2.038, 8.378, -8.573], [-2.057, 3.584, -8.631], [-2.009, 8.118, -8.519], [-4.041, 3.997, -7.193], [-0.015, 3.969, -7.214], [0.018, 0.047, -7.06], [0.023, 8.082, -7.125], [-4.077, 7.973, -7.088], [-0.016, 10.061, -5.676], [-4.014, 5.967, -5.683], [-4.02, 10.021, -5.671], [0.015, 2.053, -5.659], [0.011, 6.007, -5.742], [2.007, 6.02, -4.257], [-2.007, 2.007, -4.257], [-2.007, 6.02, -4.257], [-2.007, 10.033, -4.257], [-6.02, 6.02, -4.257], [2.007, 8.027, -2.838], [-2.007, 4.013, -2.838], [-2.007, 8.027, -2.838], [-6.02, 4.013, -2.838], [-6.02, 8.027, -2.838], [-4.013, 8.027, -1.419], [0.0, 0.0, -1.419], [0.0, 4.013, -1.419], [0.0, 8.027, -1.419], [-4.013, 4.013, -1.419], [-4.013, 10.033, 0.0], [0.0, 2.007, 0.0], [0.0, 6.02, 0.0], [0.0, 10.033, 0.0], [-4.013, 6.02, 0.0], [-2.007, 6.02, 1.419], [-2.007, 10.033, 1.419], [-6.02, 6.02, 1.419], [2.007, 6.02, 1.419], [-2.007, 2.007, 1.419], [-2.007, 8.027, 2.838], [-6.02, 4.013, 2.838], [-6.02, 8.027, 2.838], [2.007, 8.027, 2.838], [-2.007, 4.013, 2.838], [0.0, 4.013, 4.257], [0.0, 8.027, 4.257], [-4.013, 4.013, 4.257], [-4.013, 8.027, 4.257], [0.0, 0.0, 4.257], [-0.027, 6.033, 5.718], [-0.013, 10.033, 5.636], [-4.057, 5.992, 5.813], [-3.994, 10.052, 5.636], [0.13, 1.994, 5.663], [2.04, 6.05, 7.072], [-6.057, 5.594, 7.354], [-1.952, 1.948, 6.916], [-2.0, 6.292, 7.227], [-2.006, 10.45, 7.014], [-5.847, 7.946, 8.327], [2.34, 7.924, 8.675], [-1.934, 8.482, 8.509], [-0.284, 2.31, 8.947], [-1.992, 4.779, 9.191], [-4.521, 4.467, 10.148], [-2.901, 11.447, 9.406], [0.372, 10.183, 8.97], [-0.142, 7.156, 10.048], [-3.994, 8.264, 9.911], [0.659, 4.598, 10.146], [-3.092, 6.184, 10.996], [1.781, 9.007, 10.743], [-5.828, 6.663, 11.61], [-1.544, 3.644, 11.665], [-2.33, 8.932, 11.901], [-0.106, 1.146, 11.65], [2.689, 6.486, 11.626], [-2.283, 11.706, 11.983], [-1.282, 6.426, 12.464], [-0.047, 10.369, 11.614], [-4.072, 4.552, 12.641], [0.692, 5.142, 12.403], [0.386, 8.067, 12.417], [0.266, 2.633, 13.564], [1.723, 9.602, 14.063], [-5.605, 5.337, 14.254], [-3.299, 6.688, 14.272], [-3.42, 9.346, 14.415], [-0.917, 7.848, 14.48], [-3.089, 4.001, 14.74], [1.566, 6.856, 14.282], [-1.159, 10.541, 14.225], [-5.782, 8.386, 14.301], [-3.907, 11.874, 14.151], [-0.649, 4.949, 14.671], [-2.102, 6.039, 16.488], [0.077, 9.999, 16.374], [-4.602, 7.395, 16.445], [-2.554, 11.361, 16.281], [0.945, 4.741, 16.658], [2.752, 8.678, 16.439], [-4.458, 4.751, 16.777], [-2.22, 8.717, 16.662], [-7.121, 6.187, 16.143], [-4.845, 10.089, 16.732], [-1.845, 3.182, 16.95], [0.488, 7.435, 16.654], [-2.874, 3.978, 19.276], [-0.748, 7.922, 19.051], [-5.148, 5.162, 19.482], [-3.734, 9.628, 19.158], [-0.315, 2.709, 18.98], [1.822, 6.401, 19.011], [-0.946, 10.53, 18.88], [-3.231, 6.832, 18.792], [-3.482, 12.26, 18.542], [-5.957, 7.706, 18.731], [1.695, 9.082, 19.308], [-0.617, 5.358, 18.624]]}, "structure_relaxed_in_r2scan": {"lattice_angstrom": [[4.013, 8.027, 0.0], [-8.027, 4.013, 0.0], [4.602, 0.505, 35.477]], "species": ["Ni", "Ni", "Ni", "Ni", "Sc", "Sc", "Sc", "Ni", "Sc", "Ni", "Sc", "Sc", "Ge", "Ge", "Ge", "Sc", "Ge", "Ni", "Ge", "Ge", "Sc", "Ni", "Ni", "Ni", "Ni", "Sc", "Sc", "Sc", "Ge", "Ge", "Sc", "Ge", "Ge", "Ge", "Ge", "Ge", "Ge", "Ge", "Ge", "Ge", "Ge", "Ge", "Ge", "Ge", "Ge", "Ge", "Ge", "Ge", "Ge", "Ge", "Ge", "Ge", "Ge", "Ge", "Ge", "Ge", "Ge", "Ge", "Ge", "Ge", "Ge", "Ge", "Ge", "Ge", "Ge", "Ge", "Ge", "Ge", "Ge", "Ge", "Ge", "Ge", "Ge", "Ge", "Ge", "Ge", "Ge", "Ge", "Ge", "Ge", "Ge", "Ge", "Ge", "Ge", "Ge", "Ge", "Ge", "Ge", "Ge", "Ge", "Ge", "Ge", "Ge", "Ge", "Sc", "Ge", "Ge", "Sc", "Sc", "Sc", "Ge", "Ge", "Ni", "Ni", "Sc", "Sc", "Sc", "Ge", "Sc", "Ni", "Ge", "Ni", "Ge", "Ni", "Ni", "Ni", "Sc", "Ni", "Sc", "Ni", "Ni", "Ni", "Ni", "Sc", "Sc", "Sc", "Sc", "Ni", "Ni", "Ni", "Ni", "Ni", "Ni", "Sc", "Sc", "Sc", "Sc", "Sc", "Sc", "Ni", "Ni", "Ni", "Ni", "Ni", "Ni", "Sc", "Sc", "Sc", "Sc", "Sc", "Sc"], "cartesian_positions_angstrom": [[-4.114, 3.992, -14.786], [1.065, 6.784, -14.637], [-6.615, 5.412, -14.705], [-1.302, 6.897, -14.673], [1.231, 4.201, -14.368], [-1.827, 4.521, -14.007], [0.414, 9.428, -14.261], [-4.416, 9.431, -14.038], [-2.13, 11.072, -13.872], [-0.788, 2.306, -13.926], [-4.229, 6.519, -14.138], [3.1, 7.91, -13.511], [-2.311, 8.351, -13.129], [-6.544, 6.02, -12.45], [-4.059, 4.171, -12.311], [0.099, 6.879, -12.279], [-0.058, 4.0, -11.903], [-2.645, 6.203, -12.05], [-2.254, 1.639, -11.892], [-3.583, 10.464, -11.592], [-5.33, 8.466, -11.62], [-6.16, 4.187, -11.027], [2.478, 7.64, -10.708], [-2.159, 3.883, -10.879], [-2.658, 8.31, -10.752], [-0.738, 10.063, -10.539], [-4.283, 5.738, -9.966], [-0.043, 1.872, -10.029], [-1.478, 6.076, -9.958], [1.112, 5.999, -9.835], [-4.039, 10.053, -8.976], [-6.042, 3.922, -8.661], [-6.035, 7.806, -8.763], [2.0, 8.45, -8.551], [-2.08, 3.455, -8.626], [-2.006, 8.082, -8.523], [-4.033, 3.985, -7.173], [-0.03, 3.973, -7.221], [-0.003, 0.079, -7.047], [0.021, 8.065, -7.109], [-4.063, 7.978, -7.066], [-0.021, 10.045, -5.665], [-4.012, 5.967, -5.672], [-4.02, 10.038, -5.66], [0.017, 2.073, -5.65], [0.005, 6.001, -5.733], [2.007, 6.02, -4.257], [-2.007, 2.007, -4.257], [-2.007, 6.02, -4.257], [-2.007, 10.033, -4.257], [-6.02, 6.02, -4.257], [2.007, 8.027, -2.838], [-2.007, 4.013, -2.838], [-2.007, 8.027, -2.838], [-6.02, 4.013, -2.838], [-6.02, 8.027, -2.838], [-4.013, 8.027, -1.419], [0.0, 0.0, -1.419], [0.0, 4.013, -1.419], [0.0, 8.027, -1.419], [-4.013, 4.013, -1.419], [-4.013, 10.033, 0.0], [0.0, 2.007, 0.0], [0.0, 6.02, 0.0], [0.0, 10.033, 0.0], [-4.013, 6.02, 0.0], [-2.007, 6.02, 1.419], [-2.007, 10.033, 1.419], [-6.02, 6.02, 1.419], [2.007, 6.02, 1.419], [-2.007, 2.007, 1.419], [-2.007, 8.027, 2.838], [-6.02, 4.013, 2.838], [-6.02, 8.027, 2.838], [2.007, 8.027, 2.838], [-2.007, 4.013, 2.838], [0.0, 4.013, 4.257], [0.0, 8.027, 4.257], [-4.013, 4.013, 4.257], [-4.013, 8.027, 4.257], [0.0, 0.0, 4.257], [-0.015, 6.031, 5.705], [-0.014, 10.029, 5.622], [-4.065, 5.992, 5.787], [-4.002, 10.053, 5.636], [0.122, 1.993, 5.66], [2.036, 6.072, 7.078], [-6.046, 5.621, 7.35], [-1.954, 1.938, 6.913], [-2.002, 6.223, 7.192], [-1.989, 10.432, 7.002], [-5.835, 7.973, 8.317], [2.356, 7.929, 8.701], [-1.927, 8.424, 8.44], [-0.273, 2.342, 8.929], [-2.01, 4.792, 9.205], [-4.523, 4.45, 10.158], [-2.888, 11.46, 9.367], [0.364, 10.165, 8.949], [-0.188, 7.155, 10.072], [-3.968, 8.267, 9.882], [0.674, 4.608, 10.147], [-3.086, 6.169, 10.995], [1.771, 9.048, 10.764], [-5.812, 6.674, 11.605], [-1.529, 3.648, 11.616], [-2.355, 8.943, 11.915], [-0.084, 1.141, 11.608], [2.661, 6.497, 11.509], [-2.26, 11.715, 11.961], [-1.3, 6.428, 12.497], [-0.102, 10.357, 11.594], [-4.032, 4.534, 12.638], [0.691, 5.192, 12.411], [0.379, 8.058, 12.382], [0.305, 2.637, 13.516], [1.693, 9.625, 14.002], [-5.628, 5.326, 14.216], [-3.314, 6.649, 14.298], [-3.399, 9.293, 14.479], [-0.926, 7.889, 14.487], [-3.116, 4.003, 14.782], [1.512, 6.891, 14.257], [-1.194, 10.568, 14.211], [-5.774, 8.441, 14.275], [-3.948, 11.814, 14.082], [-0.671, 4.903, 14.659], [-2.1, 6.024, 16.503], [0.022, 10.006, 16.33], [-4.623, 7.393, 16.432], [-2.605, 11.38, 16.251], [0.937, 4.756, 16.66], [2.786, 8.613, 16.287], [-4.485, 4.76, 16.806], [-2.23, 8.705, 16.714], [-7.139, 6.189, 16.07], [-4.852, 10.069, 16.777], [-1.894, 3.128, 16.999], [0.5, 7.46, 16.65], [-2.833, 3.961, 19.36], [-0.73, 7.939, 19.041], [-5.103, 5.162, 19.549], [-3.714, 9.694, 19.21], [-0.357, 2.764, 19.043], [1.828, 6.379, 19.051], [-0.921, 10.561, 18.922], [-3.235, 6.821, 18.876], [-3.48, 12.305, 18.549], [-5.986, 7.687, 18.723], [1.714, 9.083, 19.39], [-0.614, 5.377, 18.628]]}}], "notes_on_the_results": {"notes": ["at electron barriers under 0.28 eV the Fermi level is inside r²SCAN's own conduction band, whose electrons may hold the barrier up", "in all of its cells the two crystals have mixed, so the interface isn't abrupt: the barrier there is that of the mixed layer found, and not of the contact's own crystal and face, and the interface energy includes the heat of that reaction, as far as this thin cell and short search let it go", "the search could add or remove atoms at the chemical potentials given, as if from a reservoir, and the interface energy includes what that gained; had the two crystals been their only source, with pure elements left over, the same cells would give −0.44 J/m², or less if those elements reacted in turn"]}, "run_times": ["structure search with the learned potential PET-MAD, 3 runs (151 to 162 atoms): 515 to 753 s each on 16 vCPUs (Intel Xeon).", "r²SCAN relaxation in our DFT code, 2 runs (151 to 152 atoms): 286 to 289 s each on 16 vCPUs (AMD EPYC).", "r²SCAN single point in our DFT code (152 atoms): 852 s on 60 vCPUs (AMD EPYC).", "r²SCAN single point in our DFT code (151 atoms): 213 s on 60 vCPUs (Intel Xeon)."]}